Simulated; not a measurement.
{"formula": "NiPS3", "space_group": "C2/m", "property": "relaxed structure and ground state", "method": {"name": "r²SCAN+D3", "program": "dft", "in_general": "The crystal is relaxed with density functional theory in a plane-wave PAW code, using r²SCAN+D3, with spin. That is r²SCAN, a meta-GGA functional, with the D3(BJ) correction for dispersion forces. DFT starts from a learned potential's guess (PET-MAD or PET-OMat) where that lies near the starting structure, and from the starting structure too where the guess goes far. A few collinear magnetic orders are tried wherever a moment survives, and the relaxation keeps the starting symmetry unless such an order lowers it. All this is at 0 K, for perfectly ordered crystals, without zero-point energy, spin–orbit coupling or a Hubbard U. D3 adds an attraction between pairs of atoms, whose strength goes by their elements and their numbers of neighbours. It is used with Becke–Johnson damping and without its three-body term. D4 has one, but its pair terms differ too, since they depend on charges and have other fitted numbers. In the binding between layers, chains or molecules, that difference outweighed the triples in about half of 38 crystals that we compared. For some elements the pairs' strength can change abruptly with the number of neighbours, which put steps of up to 75 meV per atom in the energies of their measured crystals as we scaled the cells. Such steps turned up with Cr, Mn, Fe, Co, Ni, Ge, Mo, Tc, Ru, Pd, In, Sn, W, Re, Tl and Pb, though seldom with some of them."}, "notes": ["The dispersion term of r²SCAN+D3 can change abruptly with an atom's number of neighbours. As we scaled measured crystals' cells, this put steps of up to 15 meV per atom in the energies of some with Ni. We didn't check this crystal or its elements' references for such a step. One could make its cell and energy wrong."], "structure": {"cell": {"a": 5.798, "b": 10.039, "c": 6.598, "beta": 106.94}, "sites": [["Ni", "4g", 0, 0.1666, 0], ["P", "4i", 0.4421, 0, 0.8288], ["S", "4i", 0.2388, 0, 0.2419], ["S", "8j", 0.2519, 0.3288, 0.2412]], "relaxed_in": "r²SCAN+D3", "starting_structure": "a calculated one from the Materials Project", "before_relaxation": {"space_group": "C2/m", "cell": {"a": 5.82, "b": 10.084, "c": 6.896, "beta": 106.22}, "sites": [["Ni", "4g", 0, 0.1669, 0], ["P", "4i", 0.4448, 0, 0.8351], ["S", "4i", 0.2305, 0, 0.2293], ["S", "8j", 0.2492, 0.3271, 0.2292]]}}, "values": {"volume_Å3_per_atom": 18.37, "density_g_per_cm3": 3.36, "formation_energy_eV_per_atom": -0.428, "band_gap_eV": 1.54, "least_direct_gap_eV": 1.63, "magnetic_order": "antiferromagnetic", "net_spin_moment_μB_per_formula_unit": 0.0, "largest_atomic_spin_moment_μB": 1.38}, "notes_on_the_results": {"notes": ["Relaxed NiPS₃: space group C2/m, 10 atoms in the primitive cell, 18.37 Å³ per atom, 3.36 g/cm³", "Neighbours: Ni has 6 S at 2.44 Å [NiS₆ octahedron, angles 85 to 96°]. P has 3 S (2 at 2.03 and 1 at 2.04 Å) and 1 P at 2.16 Å. S1 has 1 P at 2.04 Å and 2 Ni at 2.44 Å. S2 has 1 P at 2.03 Å and 2 Ni at 2.44 Å. The shortest Ni–Ni distance is 3.34 Å.", "The strongest bonds, judged by their lengths, form layers, and the shortest contact between those is P–S at 3.71 Å.", "Formation energy: −0.428 eV per atom, from ferromagnetic fcc Ni (space group Fm-3m), black P (space group Cmce; measured enthalpies usually start from red P or else from white P, which lies higher) and orthorhombic S₈ (space group Fddd).", "Magnetism: antiferromagnetic, with no net moment. Spins are opposed in 1/3 of the Ni–Ni pairs at 3.35 Å. The spins form (010) layers 1.7 to 3.3 Å apart, two up and two down. The moments within atomic spheres, whose radii are about 0.4 of each atom's shortest bond and so grow with it, are Ni ±1.38, S2 ±0.07 μB.", "This is the lowest state found from 13 collinear starts. On the structure relaxed from parallel spins, rougher runs with fewer k-points give the states these energies in meV per Ni, by the share of Ni–Ni pairs that are opposed: this order (1/3 at 3.35 Å, none at 6.61 Å, none at 7.40 Å and all at 7.42 Å), −55; 1/3 at 3.35 Å, 1/4 at 6.61 Å, all at 7.40 Å and none at 7.42 Å, −55; 1/3 at 3.35 Å, all at 6.61 Å, all at 7.40 Å and none at 7.42 Å, −54; 1/3 at 3.35 Å, 3/4 at 6.61 Å, none at 7.40 Å and all at 7.42 Å, −54; all at 3.35 Å, half at 6.61 Å, none at 7.40 Å and all at 7.42 Å, −47; parallel, 0. With each relaxed and with the full k-points, this state lies 56 meV per Ni below parallel spins. The list leaves out further states, from −47 up.", "Band gap (r²SCAN+D3): 1.54 eV, indirect. The least direct gap is 1.63 eV. That is in the zone of the magnetic cell, which is twice as large as the crystal's primitive cell and folds its bands."]}, "run_times": {"this_calculation": ["r²SCAN+D3 single point, 8 runs (10 atoms): from 6 s (63 k-points, light settings) to 11 s (80 k-points, spin-polarised, light settings) on 4 vCPUs (AMD EPYC), summing to 78 s.", "r²SCAN+D3 single point, 11 runs (spin-polarised): from 5 s (20 atoms, 45 k-points, light settings) to 30 s (10 atoms, 240 k-points) on 16 vCPUs, summing to 1.7 min.", "r²SCAN+D3 relaxation, 5 runs (spin-polarised): from 8 s (10 atoms, 48 k-points, 7 steps) to 13 s (20 atoms, 96 k-points, 2 steps) on 16 vCPUs, summing to 57 s.", "r²SCAN+D3 single point with band energies, 3 runs (20 atoms, 96 k-points, spin-polarised): from 19 s (bands at 42 k-points) to 41 s (bands at 77 k-points) on 16 vCPUs, summing to 82 s.", "s-dftd3, D3 dispersion energies at several volumes (10 atoms): 1 s on 4 vCPUs (AMD EPYC).", "Together these used 69 vCPU-minutes."]}}